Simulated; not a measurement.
{"formula": "Ce3CI5", "space_group": "P-1", "property": "band gap", "method": {"name": "HSE06, without phonons or spin–orbit coupling", "program": "dft", "known_error": "We have no test on such magnets, and in our tests on 44 magnetic insulators of 3d metals HSE06 missed the measured gap by 0.7 eV on average."}, "notes": ["Spin–orbit coupling, which is left out, may narrow this gap.", "In our tests on 207 iodides, it took 0.2 eV off the gap in the median, and up to 0.5.", "Coordinates of k are in the reciprocal axes of the conventional cell.", "The remaining notes are on the crystal's structure and ground state.", "r²SCAN+U can choose the wrong magnetic order, or give one to a crystal that really has none."], "caution": "The crystal's structure or ground state is in some doubt; see the notes after the results.", "values": {"band_gap_eV": 0.66, "gap_type": "indirect", "valence_top_at": "zone-boundary point k = (0.5, −0.5, 0)", "conduction_bottom_at": "zone-boundary point k = (0.5, 0, −0.5)", "least_direct_gap_eV": 0.77, "least_direct_gap_at": "zone-boundary point k = (0.5, −0.5, 0)", "band_gap_with_spin_orbit_eV": null, "sizes_of_the_largest_moments_within_atomic_spheres_μB": {"Ce": 1.01}}, "structure": {"cell": {"a": 8.004, "b": 9.737, "c": 9.811, "alpha": 107.45, "beta": 97, "gamma": 104.77}, "sites": [["Ce", "2i", 0.0301, 0.2313, 0.424], ["Ce", "2i", 0.1071, 0.5423, 0.2756], ["Ce", "2i", 0.3758, 0.6364, 0.6833], ["C", "2i", 0.0874, 0.5305, 0.5416], ["I", "2i", 0.0891, 0.8744, 0.3164], ["I", "2i", 0.19, 0.2314, 0.1414], ["I", "2i", 0.2575, 0.587, 0.9667], ["I", "2i", 0.3487, 0.9628, 0.7774], ["I", "2i", 0.4558, 0.3075, 0.5925]], "relaxed_in": "r²SCAN+U (U = 1 eV on Ce)", "starting_structure": "a calculated one from the Materials Project"}, "ground_state": {"method": "r²SCAN+U", "program": "dft", "energy_above_hull_meV_per_atom": 0, "band_gap_eV": 0.34, "band_gap_with_spin_orbit_eV": 0.33, "magnetic_order": "antiferromagnetic", "kind_of_order_is_decided_in_this_method": false}, "notes_on_the_results": {"notes": ["HSE06 with spin–orbit coupling isn't set up here for magnets. The change that the coupling makes in r²SCAN+U would leave a gap of 0.66 eV, but what it does to this partly filled shell there needn't hold in HSE06.", "The remaining notes are on the crystal's structure and ground state.", "One compound that might be among its lowest competing phases, Ce₁₀C₄I₁₅ (structure by analogy, space group P-1, with 29 atoms in its primitive cell), went uncalculated, so the energy above the hull may be too low.", "The magnetic order is undecided, since the lowest states are too close to rank with confidence.", "The gap depends on the order: in r²SCAN+U and on the same k-points, another state, with a net moment of 1.0 μB per formula unit, has a gap that is 0.08 eV narrower."]}, "run_times": {"this_property": ["HSE06 single point with band energies, with its SCF unconverged, 2 runs (18 atoms, 12 k-points, bands at 7 k-points, spin-polarised): 4.2 to 4.5 min each on 32 vCPUs (AMD EPYC).", "PBEsol+U single point, with its SCF unconverged, 2 runs (18 atoms, 8 k-points, spin-polarised): 10 to 16 min each on 16 vCPUs (AMD EPYC).", "PBEsol+U single point (18 atoms, 8 k-points, spin-polarised): 19 min on 16 vCPUs (AMD EPYC).", "PBEsol+U single point (18 atoms, 8 k-points, spin-polarised): 2.0 min on 4 vCPUs (AMD EPYC).", "PBEsol+U search for the lowest filling of the orbitals (18 atoms, 8 k-points, spin-polarised, light settings): 5.2 min on 4 vCPUs (AMD EPYC).", "HSE06 single point with band energies (18 atoms, 12 k-points, bands at 7 k-points, spin-polarised): 4.8 h on 32 vCPUs (AMD EPYC).", "Together these used 171 vCPU-hours."]}}